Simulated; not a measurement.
{"formula": "Hf2CuGe4", "space_group": "Cmcm", "property": "Seebeck coefficient against doping and temperature", "of": {"carriers": "electrons"}, "method": {"name": "Boltzmann equation at a constant relaxation time, on r²SCAN's bands with spin–orbit coupling", "program": "The DFT code and BoltzTraP2 26.3.1", "known_error": "In our tests on six undoped semimetals at 300 K, it had the wrong sign in four, and missed the measured coefficients by 9 to 177 μV/K. In later tests with the DFT code on ScAs and WSi₂, whose bands overlap by over 1 eV, it had the right signs, and missed their small coefficients by up to 7 μV/K. Our only test on a doped crystal whose bands overlap by over 0.1 eV in r²SCAN was Cu₃SbSe₄, which is really a semiconductor, and there it missed measured coefficients by up to 340 μV/K. Our checks add no k-points between the lines that a note describes, so a value can occasionally be off by several times what they show, above all where many bands cross near an edge, as in a supercell."}, "notes": ["Each mass is that of one parabolic band with as many electrons and the same conductivity or Seebeck coefficient. Those are of the electrons alone, and count the undoped crystal's own among them.", "The values without an axis are for grains of all orientations side by side.", "While one sign of carrier conducts, the coefficient depends on how the relaxation time changes with energy, and not on its length. The second set of values has scattering in proportion to the density of states, which in doped crystals missed measurements by more, nearly always falling short, and sometimes had the wrong sign. Among undoped semimetals it had the measured sign in CoSi, NbP, NbAs, TaAs and ScAs, but on r²SCAN's bands not in Fe₂VAl.", "Doping only moves the Fermi level in the static crystal's bands, which is crude at 10²¹ per cm³. Phonon drag and polarons are left out, and whether the crystal can be so doped or so heated isn't calculated."], "caution": "Some of these results are doubtful; see the notes after them.", "structure": {"cell": {"a": 3.775, "b": 33.228, "c": 3.754}, "sites": [["Hf", "4c", 0, 0.0479, 0.25], ["Hf", "4c", 0, 0.3222, 0.25], ["Cu", "4c", 0, 0.7499, 0.25], ["Ge", "4c", 0, 0.2024, 0.25], ["Ge", "4c", 0, 0.473, 0.25], ["Ge", "4c", 0, 0.6132, 0.25], ["Ge", "4c", 0, 0.8865, 0.25]], "relaxed_in": "r²SCAN", "starting_structure": "a measured one from the Crystallography Open Database"}, "values": {"net_doping_per_cm3": [1e+18, 1e+19, 1e+20, 1e+21], "seebeck_coefficient_microvolt_per_K": {"300 K": [6, 6, 6, 7], "600 K": [9, 9, 9, 11], "900 K": [12, 12, 12, 13]}, "seebeck_coefficient_with_scattering_by_density_of_states_microvolt_per_K": {"300 K": [-13, -13, -13, -6], "600 K": [-18, -18, -18, -10], "900 K": [-19, -19, -19, -12]}, "seebeck_coefficient_by_axis_microvolt_per_K": {"a": {"300 K": [8, 8, 8, 10], "600 K": [12, 12, 12, 16], "900 K": [14, 14, 15, 17]}, "b": {"300 K": [3, 3, 5, 13], "600 K": [7, 7, 8, 20], "900 K": [16, 16, 17, 26]}, "c": {"300 K": [5, 5, 5, 2], "600 K": [7, 7, 6, 4], "900 K": [7, 7, 7, 5]}}, "conductivity_over_relaxation_time_1e18_per_ohm_m_s": {"300 K": [240, 240, 240, 220], "600 K": [240, 230, 230, 220], "900 K": [230, 230, 230, 220]}, "conductivity_over_relaxation_time_by_axis_1e18_per_ohm_m_s": {"a": {"300 K": [330, 330, 330, 300], "600 K": [320, 320, 320, 300], "900 K": [320, 320, 310, 300]}, "b": {"300 K": [99, 99, 98, 89], "600 K": [92, 92, 92, 86], "900 K": [88, 88, 87, 82]}, "c": {"300 K": [290, 290, 290, 280], "600 K": [290, 290, 290, 280], "900 K": [290, 290, 290, 280]}}, "undoped_seebeck_coefficient_microvolt_per_K": {"300 K": 6, "600 K": 9, "900 K": 12}, "undoped_seebeck_coefficient_with_scattering_by_density_of_states_microvolt_per_K": {"300 K": -13, "600 K": -18, "900 K": -19}, "undoped_seebeck_coefficient_by_axis_microvolt_per_K": {"a": {"300 K": 8, "600 K": 12, "900 K": 14}, "b": {"300 K": 3, "600 K": 7, "900 K": 16}, "c": {"300 K": 5, "600 K": 7, "900 K": 7}}, "undoped_conductivity_over_relaxation_time_1e18_per_ohm_m_s": {"300 K": 240, "600 K": 240, "900 K": 230}, "undoped_conductivity_over_relaxation_time_by_axis_1e18_per_ohm_m_s": {"a": {"300 K": 330, "600 K": 320, "900 K": 320}, "b": {"300 K": 99, "600 K": 92, "900 K": 88}, "c": {"300 K": 290, "600 K": 290, "900 K": 290}}, "undoped_carriers_of_each_sign_per_cm3": {"300 K": 3.8e+21, "600 K": 3.8e+21, "900 K": 3.9e+21}, "fermi_level_above_the_conduction_band_bottom_eV": {"300 K": [1.61, 1.61, 1.62, 1.68], "600 K": [1.62, 1.62, 1.63, 1.69], "900 K": [1.63, 1.63, 1.63, 1.7]}, "conductivity_mass_in_electron_masses": {"300 K": [1.4, 1.4, 1.4, 1.4], "600 K": [1.4, 1.4, 1.4, 1.4], "900 K": [1.4, 1.4, 1.4, 1.4]}, "seebeck_mass_in_electron_masses": {"300 K": [0.69, 0.69, 0.68, 0.66], "600 K": [0.75, 0.75, 0.75, 0.8], "900 K": [0.84, 0.84, 0.85, 0.91]}, "overlap_of_these_bands_eV": 2.54}, "ground_state": {"method": "r²SCAN", "program": "dft", "energy_above_hull_meV_per_atom": 0, "magnetic_order": "none"}, "notes_on_the_results": {"notes": ["The undoped crystal's own electrons and holes change the coefficient by 10 μV/K or more up to 10²⁰ per cm³ at 300 K, up to 10²¹ at 600 K and up to 10²¹ at 900 K, and the second set's often at heavier doping and lower temperature too. Those values, of which some even have their sign reversed, hang on the overlap, and on giving electrons and holes the same relaxation time.", "The bands have an overlap of 2.54 eV, against an overlap of 2.61 eV without spin–orbit coupling. A narrow gap or an overlap can change much with the method, and these results with it.", "The sums count the calculated bands' states within 1.2 eV of the band edges, with BoltzTraP2's limit on the Fermi function's argument (fd._FD_XMAX) set to 60. For the second set, our script finds the mean squared velocity at each energy in bins of 0.005 meV, on up to eight randomly shifted k-meshes.", "BoltzTraP2 interpolated the bands from 2,470 k-points that symmetry leaves distinct, and misses further points in and around the overlap by about 8 meV. The crystal's lattice planes lie up to 16.6 Å apart, so each k-point near a band edge was put on a line of 16 across the zone, at right angles to those planes. As a check, the sums were repeated with lines of half as many, and with a Fourier series that is smoother from one line to the next, and on a coarser mesh of the interpolated bands, each time with other random shifts. That changes the given tables of Seebeck coefficients and conductivities by 3% or less, with a coefficient's size taken as at least 86 μV/K and at most 500.", "If the real crystal has a gap, even HSE06 may leave it too narrow or closed, since the structure was relaxed without one, which can move the bonds that set it.", "The undoped values hang on the overlap, and the coefficient above all on the assumption that electrons and holes have the same relaxation time. At 300, 600 and 900 K the two sets disagree even in its sign, so the bands alone don't settle it.", "No doping that was calculated gives the coefficient the carriers' own sign, so they have no power factor."]}, "run_times": {"this_property": ["r²SCAN+SOC single point with band energies, 7 runs (14 atoms, 216 k-points): from 50 s (bands at 45 k-points) to 1.8 min (bands at 130 k-points) on 16 vCPUs, summing to 9.8 min.", "r²SCAN+SOC single point with band energies, 11 runs (14 atoms, 216 k-points): from 2.1 min to 6.5 min (both of those: bands at 155 k-points) on 16 vCPUs (Intel Xeon), summing to 44 min.", "BoltzTraP2, band interpolation and Boltzmann transport, 4 runs (14 atoms, 23 bands): from 1.9 min (1,757 irreducible k-points) to 3.5 min (2,470 irreducible k-points) on 4 vCPUs, summing to 11 min.", "Together these used 15 vCPU-hours."]}}